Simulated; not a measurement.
{"material": "amorphous Hf₈₃Si₁₇ oxide", "nominal_atomic_percent": {"Hf": 27.67, "O": 66.67, "Si": 5.67}, "how_its_cells_were_made": "The learned potential PET-MAD-S 1.6 cooled 6 melts of about 101 atoms (starting temperature 4300 to 4500 K) at 94 to 99 K/ps, with its pressure corrected to DFT's, to 45% of their starting temperature, and then to 300 K in a few ps. VASP, in r²SCAN+rVV10 without spin, then relaxed each glass's atoms and volume at 0 K. Springs kept the hot anions from pairing. So fast a quench leaves more disorder than a real glass has, and the composition may really crystallise or unmix.", "cells": 6, "density": {"method": "The volume that VASP's r²SCAN+rVV10 gave after the learned potential's quench.", "known_error": "It was 4% from the measured density (root mean square) in 45 oxide glasses and dense films.", "g_per_cm3": 8.31}, "thermal_conductivity": {"method": "Calculated by the harmonic theory of Allen and Feldman, in r²SCAN+rVV10 without spin, by our plane-wave PAW DFT code. That relaxed each cell's atoms again at its volume, to 0.003 eV/Å, and found its force constants by perturbation theory, at 500 eV and Γ. They were interpolated to 4×4×4 wavevectors, with the long-ranged forces of the Born charges. A mode's diffusivity sums its couplings to the others by the heat flux, and we gave that sum's delta function a Gaussian's standard deviation of 1.1 to 1.2 meV, which is four spacings of the lower half of the modes. The modes have Bose–Einstein statistics, and the structure is frozen at every temperature. Anharmonicity, the long free paths of sound waves, any electrons' heat and a film's interfaces are left out.", "known_error": "It usually reads low, and it failed its check on films. For about 55 bulk oxide glasses at room temperature, it gave a median 0.8 of the measured value, and 0.65 to 1.1 for eight in ten. About a quarter of those were measured as diffusivities, which we multiplied by our own heat capacities. For 19 oxide and nitride films the median was 0.8 too, but that range was 0.5 to 1.6, and it predicted the changes between one laboratory's films no better than assuming none. In–Zn and In–Ga–Zn oxides read 0.45 to 0.75, and no oxide of Hf or Zr could be checked. Other temperatures are nearly unchecked, and the cold values can be much lower still, as Si₃N₄'s was at 100 K.", "numerical_tests": "In tests on three to fourteen oxide cells each, other k-points, a higher cutoff or HSE06 moved the value at 300 K by under 2%. Twice the atoms moved Al₂O₃'s by 2%, and SiO₂'s by −1 ± 8%. VASP's force constants, with our own sum, agreed within 3% in two cells.", "cautions": ["Some of these results are doubtful; see the notes after them."], "at_300_k_w_per_m_k": 0.778, "its_standard_error_over_the_cells": 0.02, "by_cell_at_300_k_w_per_m_k": {"1": 0.812, "2": 0.71, "3": 0.783, "4": 0.821, "5": 0.748, "6": 0.796}, "thermal_diffusivity_at_300_k_mm2_per_s": 0.318, "by_temperature_w_per_m_k": {"100 K": 0.387, "150 K": 0.531, "200 K": 0.64, "250 K": 0.72, "300 K": 0.778, "400 K": 0.852, "500 K": 0.894, "600 K": 0.919}, "notes_on_the_results": {"cautions": ["In cell 1, some interpolated modes away from Γ are imaginary, and are left out."]}}, "minimum_thermal_conductivity": {"method": "Cahill and Pohl's formula, for comparison, with the speeds of sound from Voigt's averages of VASP's r²SCAN+rVV10 elastic constants. For those a learned potential proposed how the ions follow a strain.", "known_error": "For about 75 oxides and nitrides, the value at 300 K was a median 1.0 times the measured one, and 0.7 to 1.6 for eight in ten. Such cells' Young's moduli average about a fifth under the measured ones, so the speeds are probably a tenth low.", "longitudinal_and_transverse_speeds_km_per_s": [4.8, 2.46], "at_300_k_w_per_m_k": 0.91, "at_high_temperature_w_per_m_k": 1.0}, "thermodynamics": {"method": "Our harmonic sums over the same r²SCAN+rVV10 modes of our DFT code, at constant volume.", "known_error": "They weren't checked against measurements. They leave out anharmonicity, expansion, the glass transition and the configurational entropy.", "heat_capacity_j_per_g_k": {"100 K": 0.122, "150 K": 0.182, "200 K": 0.23, "250 K": 0.267, "300 K": 0.294, "400 K": 0.331, "500 K": 0.353, "600 K": 0.367}, "vibrational_entropy_at_300_k_j_per_k_and_mole_of_atoms": 19.3, "zero_point_energy_mev_per_atom": 73.7}, "vibrations": {"method": "Our sums over the same harmonic r²SCAN+rVV10 modes and Allen–Feldman diffusivities of our DFT code, with the cells pooled. A participation ratio is 1 where all atoms share a mode's energy equally.", "known_error": "They weren't checked against measurements. In four cells of various glasses, VASP's wavenumbers agreed within about 5 cm⁻¹ (root mean square). So small a cell describes the lowest band poorly, and overstates a localised mode's participation ratio.", "columns": ["per cent of the modes", "their mean diffusivity in mm²/s", "per cent of the conductivity at 300 K", "their mean participation ratio at Γ", "per cent of the infrared intensity at Γ, by the Born charges of every cell"], "by_wavenumber_per_cm": {"0 to 100": [9.5, 0.534, 21.6, 0.23, 0.7], "100 to 200": [18.2, 0.352, 26.6, 0.29, 3.9], "200 to 300": [14.3, 0.247, 13.6, 0.35, 14.4], "300 to 400": [13.3, 0.285, 13.0, 0.34, 21.7], "400 to 500": [13.1, 0.29, 11.3, 0.32, 18.2], "500 to 600": [11.3, 0.26, 7.4, 0.3, 14.0], "600 to 700": [7.0, 0.282, 4.0, 0.24, 7.1], "700 to 800": [5.2, 0.201, 1.7, 0.16, 4.4], "800 to 900": [3.0, 0.093, 0.4, 0.08, 4.3], "900 to 1000": [3.4, 0.096, 0.3, 0.07, 6.9], "1000 to 1100": [1.5, 0.103, 0.1, 0.05, 3.8], "1100 to 1200": [0.2, 0.06, 0.0, 0.02, 0.6], "1200 to 1300": [0.1, 0.025, 0.0, 0.02, 0.2]}}, "dielectric_response": {"method": "Perturbation theory in r²SCAN+rVV10 by our DFT code, on a shifted 2×2×2 mesh, with the ions' part from the harmonic modes at Γ. One soft mode can dominate that part in a cell, so these are medians over every cell.", "known_error": "These weren't themselves checked against measurements. In 356 oxide cells both constants were a median 2% above those of a method in VASP, whose static constant erred by about 25% against measured oxides. That one was 1.6 to 1.8 times too high for five of nine films with much La or Zr, and only 0.4 to 0.6 of the four highest measured constants, those of Nb₂O₅, SrTa₂O₆, LaLuO₃ and a bismuth borate.", "electronic_dielectric_constant": 4.06, "static_dielectric_constant": 16.9, "mean_born_charges_e": {"Hf": 4.93, "O": -2.35, "Si": 3.59}}, "run_times": ["r²SCAN+rVV10 relaxation, perturbation theory with a field and Allen–Feldman sums in our DFT code, 6 runs (99 to 102 atoms): 568 to 1,044 s each on 16 vCPUs (AMD EPYC)."]}